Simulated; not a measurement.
{"formula": "Y2Ru2Zn", "space_group": "Immm", "property": "electric field gradients and quadrupole couplings", "method": {"name": "r²SCAN", "program": "dft", "known_error": "In our tests on 74 crystals, none a known magnet or with a U, 83 quadrupole couplings lay typically 10% from the measured ones, but small ones can be far off, and in four salts with nearly degenerate d orbitals Fe's Mössbauer splittings were mostly 1.6 to 3 times too large."}, "notes": ["The gradients are for atoms at rest. Vzz is the tensor's principal value of largest size. A coupling is the size of eQVzz/h, for the isotope's tabulated quadrupole moment Q (Stone, IAEA, INDC(NDS)-0833, 2021).", "The gradients are those of the magnetic state, whose order, uneven filling of the orbitals or slight distortion can give a site a gradient or an asymmetry that the structure's symmetry forbids. Where it makes a site's atoms differ, the largest is given. An NQR line leaves out the hyperfine field of that order, which would split it."], "caution": "Some of these results are doubtful; see the notes after them.", "values": {"sites": {"Y": {"Vzz_1e21_V_per_m2": -6.47, "asymmetry": 0.69}, "Ru": {"Vzz_1e21_V_per_m2": 4.09, "asymmetry": 0.76, "isotope": "101Ru", "quadrupole_coupling_size_MHz": 45.5, "highest_NQR_line_MHz": 12.5}, "Zn": {"Vzz_1e21_V_per_m2": 8.46, "asymmetry": 0.54, "Vzz_axis": "along c", "isotope": "67Zn", "quadrupole_coupling_size_MHz": 24.9, "highest_NQR_line_MHz": 7.12}}}, "structure": {"cell": {"a": 4.318, "b": 5.487, "c": 8.404}, "sites": [["Y", "4i", 0, 0, 0.2962], ["Ru", "4g", 0, 0.2749, 0], ["Zn", "2b", 0, 0.5, 0.5]], "relaxed_in": "r²SCAN", "starting_structure": "a calculated one from the Open Quantum Materials Database"}, "ground_state": {"method": "r²SCAN", "program": "dft", "energy_above_hull_meV_per_atom": 8, "magnetic_order": "ferromagnetic", "kind_of_order_is_decided_in_this_method": false}, "notes_on_the_results": {"notes": ["At Y and Ru, a coarser mesh of k-points may change the gradient by up to a quarter, or by 0.04 × 10²¹ V/m² where it is small.", "The remaining notes are on the crystal's structure and ground state.", "The magnetic order is undecided, since the lowest states are too close to rank with confidence. DFT often gives a metal weak moments that the real one lacks, so this one's may not be real."]}, "run_times": {"this_property": ["r²SCAN single point with electric field gradients, 2 runs (5 atoms, spin-polarised): 30 s (1,944 k-points) and 65 s (4,000 k-points) on 16 vCPUs (AMD EPYC)."]}}